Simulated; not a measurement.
{"formula": "NaYI4", "space_group": "P2/m", "property": "relaxed structure and formation energy", "method": {"name": "r²SCAN+rVV10", "program": "our DFT code", "known_error": "On layered crystals in our tests, it missed measured formation enthalpies by 0.08 eV per atom and volumes by 1.9% on average. Its competing phases and elements may have used any of our builds. Put on one zero, their energies agreed within 0.13 meV per atom in nine of ten, but about one magnetic run in fifty ended in another state."}, "notes": ["A learned potential took the relaxation's first steps, and DFT finished it. No distortion of lower symmetry was looked for, except any that an order of spins or orbitals brings, so the crystal may be unstable against one.", "The values with spin–orbit coupling rest on a further run, with no atom moved. All the others leave it out. In our tests on six compounds, our DFT code and VASP differed by 0.01 eV per atom on average in the coupling's effect on the formation energy.", "The hull is built from a list of measured and predicted phases of these elements, in the same method. Most of those were relaxed by a learned potential and then loosely by DFT, which in a few left the potential's cell as it was.", "In our tests the cohesive energies of 22 transition metals missed by 0.4 eV per atom on average, and a compound carries its elements' errors in proportion.", "A label such as I1 counts that element's sites, in the structure's order.", "The formation energy is relative to bcc Na, hcp Y (ferromagnetic in r²SCAN+rVV10, unlike the real metal; the moments lower that metal by about 40 meV per Y atom) and solid I₂.", "The gap of a halide in r²SCAN+rVV10 is typically 25 to 35% too narrow, by our tests.", "With spin–orbit coupling a gap in r²SCAN+rVV10 is usually too narrow, so it needn't be nearer the real one than the gap without."], "caution": "Some of these results are doubtful; see the notes after them.", "structure": {"cell": {"a": 6.921, "b": 4.395, "c": 7.709, "beta": 90.09}, "sites": [["Na", "1a", 0, 0, 0], ["Y", "1f", 0, 0.5, 0.5], ["I", "2m", 0.2556, 0, 0.6567], ["I", "2n", 0.2515, 0.5, 0.1848]], "relaxed_in": "r²SCAN+rVV10", "before_relaxation": {"source": "a calculated one from the Alexandria database", "space_group": "P2/m", "cell": {"a": 7.64, "b": 4.441, "c": 8.017, "beta": 90.15}, "sites": [["Na", "1a", 0, 0, 0], ["Y", "1f", 0, 0.5, 0.5], ["I", "2m", 0.2338, 0, 0.6499], ["I", "2n", 0.2246, 0.5, 0.1928]]}}, "values": {"formation_energy_eV_per_atom": -1.558, "energy_above_hull_meV_per_atom": 15, "cohesive_energy_eV_per_atom": 3.44, "band_gap_eV": 2.66, "gap_is_direct": true, "least_direct_gap_eV": 2.66, "density_g_per_cm3": 4.39, "volume_Å3_per_atom": 39.08, "magnetic_order": "none", "formation_energy_with_spin_orbit_eV_per_atom": -1.54, "band_gap_with_spin_orbit_eV": 2.34, "least_direct_gap_with_spin_orbit_eV": 2.34, "dimensions_of_bonding": 2, "is_polar": false, "nearest_neighbours_Å": {"Y–I": 2.99, "Na–I": 3.14}, "neighbours": {"Na": "6 I (4 at 3.14 and 2 at 3.19 Å) [NaI₆ octahedron, angles 86 to 94°]", "Y": "6 I (2 at 2.99 and 4 at 3.07 Å) [YI₆ octahedron]", "I1": "2 Y at 3.07 Å and 1 Na at 3.19 Å", "I2": "1 Y at 2.99 Å and 2 Na at 3.14 Å"}, "lowest_mixture_of_other_formulas": [{"formula": "YI3", "space_group": "R-3", "share_of_atoms": 0.667, "formation_energy_eV_per_atom": -1.624, "structure_is_from": "the Materials Project"}, {"formula": "NaI", "space_group": "Fm-3m", "share_of_atoms": 0.333, "formation_energy_eV_per_atom": -1.472, "structure_is_from": "the Materials Project"}], "energy_above_that_mixture_meV_per_atom": 15}, "notes_on_the_results": {"notes": ["Through its 6 I, Na shares edges with 2 Na and 4 Y. Through its 6 I, Y shares edges with 4 Na and 2 Y.", "The strongest bonds, judged by their lengths, form layers, and the shortest contact between those is I–I at 4.16 Å.", "Learned potentials relaxed some other structures of this formula and put them higher, and DFT didn't calculate them, so one may still be lower.", "No moments survive from a start with parallel spins.", "The band gap is direct, at Γ."]}, "run_times": {"relaxation_and_ground_state": ["The learned potential PET-MAD, first guess at the structure, which DFT may not use (6 atoms): 17 s on 4 vCPUs (AMD EPYC).", "Our DFT code, r²SCAN+rVV10 single point, 2 runs (6 atoms): 7 s (24 k-points) and 16 s (48 k-points, spin-polarised) on 4 vCPUs (Intel Xeon).", "Our DFT code, r²SCAN+rVV10 relaxation (6 atoms, 48 k-points, 6 steps): 16 s on 4 vCPUs (Intel Xeon).", "Our DFT code, r²SCAN+rVV10 relaxation (6 atoms, 168 k-points, 2 steps): 6 s on 16 vCPUs (AMD EPYC).", "Our DFT code, r²SCAN+rVV10 single point with band energies, 2 runs (6 atoms, 48 k-points): 18 s (bands at 94 k-points) and 19 s (bands at 21 k-points) on 4 vCPUs (Intel Xeon).", "Our DFT code, r²SCAN+rVV10+SOC single point with band energies, 2 runs (6 atoms, 24 k-points): 4 s (with a search for the band edges over many further k-points) and 8 s (bands at 12 k-points) on 16 vCPUs.", "Together these used 11 vCPU-minutes."]}}